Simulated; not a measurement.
{"formula": "Tl6TeI2Cl2", "space_group": "C2/m", "property": "orbital make-up of the electronic states", "method": {"name": "r²SCAN+rVV10, with Löwdin's projections of the states", "program": "our DFT code", "known_error": "In our tests on 61 crystals, our DFT code and VASP agreed within 0.05 eV on a centre and 1 point on a share nine times in ten, but another choice of orbitals often changes a share by 10 to 60% of itself, and typically moves a centre by 0.1 eV, or by 0.3 for an early metal's d and 0.7 for a metal's p."}, "notes": ["Our DFT code projects the states on free atoms' orbitals, made orthogonal by Löwdin's method, and our own script averages over energy, so counts and shares are approximate.", "A shell's centre is the mean energy of the middle 80% of its filled states, over all its element's atoms, and its marks are the means around their 10% and 90% points. Its count includes its share of the bonds, so a formally empty shell has one too.", "Energies are from the valence-band top, and states are counted down to −17 eV. A shell may have gaps between its marks, so its centre is a mean and needn't be a level. Weight in a distant band can pull a mark far out, and the centre too.", "The shares of the highest filled and the lowest empty state are means over any states that are degenerate with them. Those within 0.3 eV can differ, since a flatter band nearby can outweigh that state.", "The rest of the states lies in shells that aren't named, such as most elements' outer s, or in no orbital, as between the atoms.", "These states are calculated without spin–orbit coupling, which would split I 5p, Te 5p and Tl 6p.", "The remaining notes are on the crystal's structure and ground state.", "Without spin–orbit coupling, the gap in r²SCAN+rVV10 of a halide of Tl or Pb is typically about 10% too narrow.", "With spin–orbit coupling a gap in r²SCAN+rVV10 is usually too narrow, so it needn't be nearer the real one than the gap without."], "structure": {"cell": {"a": 6.796, "b": 15.001, "c": 8.555, "beta": 115.79}, "sites": [["Tl", "4i", 0.2949, 0, 0.8004], ["Tl", "8j", 0.1869, 0.3426, 0.7471], ["Te", "2a", 0, 0, 0], ["I", "4h", 0, 0.1446, 0.5], ["Cl", "4g", 0, 0.2942, 0]], "relaxed_in": "r²SCAN+rVV10", "starting_structure": "a calculated one from the Alexandria database"}, "values": {"filled_shells": {"Tl 6s": {"electrons_per_atom": 1.9, "centre_eV": -4.6, "lower_mark_eV": -6.1, "upper_mark_eV": -1.1}, "Tl 6p": {"electrons_per_atom": 1.0, "centre_eV": null, "lower_mark_eV": null, "upper_mark_eV": -0.6}, "Te 5s": {"electrons_per_atom": 1.7, "centre_eV": -9.99, "lower_mark_eV": -11.4, "upper_mark_eV": -7.2}, "Te 5p": {"electrons_per_atom": 4.4, "centre_eV": -1.22, "lower_mark_eV": -4.7, "upper_mark_eV": -0.3}, "I 5p": {"electrons_per_atom": 5.2, "centre_eV": -2.1, "lower_mark_eV": -4.2, "upper_mark_eV": -1.1}, "Cl 3p": {"electrons_per_atom": 5.4, "centre_eV": -2.92, "lower_mark_eV": -5.0, "upper_mark_eV": -1.9}}, "shares_within_0.3_eV_of_the_valence_band_top_percent": {"Te 5p": 48, "Tl 6s": 18, "I 5p": 17, "Tl 6p": 12, "Cl 3p": 3, "the rest": 1}, "shares_within_0.3_eV_of_the_conduction_band_bottom_percent": {"Tl 6p": 79, "Tl 6s": 5, "Te 5s": 3, "Cl 3p": 2, "I 5p": 2, "Te 5p": 1, "the rest": 9}, "shares_of_the_highest_filled_state_percent": {"Te 5p": 43, "Tl 6s": 25, "I 5p": 12, "Tl 6p": 10, "Cl 3p": 9, "the rest": 1}, "shares_of_the_lowest_empty_state_percent": {"Tl 6p": 81, "Tl 6s": 4, "Te 5s": 3, "I 5p": 1, "Cl 3p": 1, "the rest": 10}}, "ground_state": {"method": "r²SCAN+rVV10", "program": "our DFT code", "energy_above_hull_meV_per_atom": 61, "magnetic_order": "none"}, "notes_on_the_results": {"notes": ["Part of Tl 6p lies far down, among the s bands, which pull its lower mark down to −12.3 eV, and can pull its centre too, which comes out at −3.80 eV, so neither is given as a value."]}, "run_times": {"this_property": ["Our DFT code, r²SCAN+rVV10 single point with density of states (11 atoms, 100 k-points, 800-point k-mesh for the density of states): 93 s on 16 vCPUs (Intel Xeon)."]}}